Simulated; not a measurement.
{"formula": "ZnGa2Se4", "space_group": "I-4", "property": "the gap, split-off energies, and Rashba and valley splittings of an insulator", "method": {"name": "a study of the band edges with spin–orbit coupling, starting from the crystal as relaxed in r²SCAN", "program": "dft", "settings": {"functional": "r2SCAN"}, "run_in": "r²SCAN with spin–orbit coupling", "as_run": ["The DFT code calculated the crystal again in r²SCAN with spin–orbit coupling, self-consistently and with no atom moved."], "in_general": "The DFT code finds the band edges self-consistently with spin–orbit coupling, on the ground state's structure. A Rashba or other linear coefficient is half the slope at which the spins' branches part, from where time reversal joins them. In r²SCAN, split-off energies lie typically 5% under the measurements in Carrier and Wei (arXiv:cond-mat/0403409). One giant Rashba splitting matches Sakano's photoemission (arXiv:1205.3005). The gaps are too narrow. The DFT code gives the levels and spins. Our own scripts take their differences and slopes, and take the crystal field out of a split-off energy by Hopfield's model."}, "notes": ["The DFT code calculated the crystal again in r²SCAN with spin–orbit coupling, self-consistently and with no atom moved."], "values": {"band_gap_with_spin–orbit_coupling_in_r²SCAN_in_eV": 1.91, "split-off_energy_of_the_valence_edge_in_r²SCAN_in_eV": 0.385, "spin_splitting_at_the_valence_edge_in_r²SCAN_in_meV": 0, "linear_coefficient_of_the_valence_edge's_spin_splitting_in_r²SCAN_in_eV_Å": 0.02, "share_of_Rashba's_pattern_in_the_valence_edge's_spins_in_r²SCAN_in_%": 0, "share_of_the_valence_edge's_spins_on_one_axis_in_r²SCAN_in_%": null, "overall_share_of_the_valence_edge's_spins_on_one_axis_in_r²SCAN_in_%": null, "split-off_energy_of_the_conduction_edge_in_r²SCAN_in_eV": null, "spin_splitting_at_the_conduction_edge_in_r²SCAN_in_meV": 0, "linear_coefficient_of_the_conduction_edge's_spin_splitting_in_r²SCAN_in_eV_Å": 0.05, "share_of_Rashba's_pattern_in_the_conduction_edge's_spins_in_r²SCAN_in_%": 0, "share_of_the_conduction_edge's_spins_on_one_axis_in_r²SCAN_in_%": null, "overall_share_of_the_conduction_edge's_spins_on_one_axis_in_r²SCAN_in_%": null, "valley_splitting_of_the_valence_edge_in_r²SCAN_in_meV": 0}, "structure": {"cell": {"a": 5.569, "c": 10.929}, "sites": [["Zn", "2a", 0, 0, 0], ["Ga", "2b", 0, 0, 0.5], ["Ga", "2c", 0, 0.5, 0.25], ["Se", "8g", 0.2362, 0.257, 0.6322]], "relaxed_in": "r²SCAN", "starting_structure": "a calculated one from the Materials Project"}, "notes_on_the_results": {"notes": ["Band gap with the coupling: 1.91 eV, direct, at Γ, against 2.04 eV without it.", "Without the coupling, the valence edge at Γ has three levels within 32 meV. With it, the second pair of levels there lies 23 meV lower than the first, and the third 397 meV lower. That fits one threefold level which the crystal field has split, with a split-off energy of 385 meV, though the levels' orbitals weren't examined.", "Without the coupling, the conduction edge isn't a threefold level that lies clear of the other bands, so it gets no split-off energy.", "Spins at the valence edge: the band's two branches lie within 1 meV of each other. Near Γ they have no splitting that is linear in k, or one with a coefficient under 0.05 eV Å. The fit gives about 0.023, which is too small for this tool to resolve.", "Spins at the conduction edge: the band's two branches lie within 1 meV of each other. Near Γ they have no splitting that is linear in k, or one with a coefficient under 0.05 eV Å. The fit gives about 0.046, which is too small for this tool to resolve."]}, "run_times": {"this_calculation": ["r²SCAN+SOC single point with band energies (7 atoms, 4×4×4 k-mesh, with a search for the band edges over many further k-points): 12 s on 16 vCPUs (AMD EPYC)."]}}